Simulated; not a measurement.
{"formula": "SrMn2S4", "space_group": "Fdd2", "property": "band gap", "method": {"name": "HSE06, without phonons or spin–orbit coupling", "program": "dft", "known_error": "In our tests on 44 magnetic insulators of 3d metals, HSE06 missed the measured gap, mostly an edge of absorption, by 0.7 eV on average, and was usually too wide."}, "notes": ["HSE06 can hold up moments and open a false gap in a compound that is really a metal, as many with one d electron or a mixed valence are.", "Coordinates of k are in the reciprocal axes of the conventional cell.", "The remaining notes are on the crystal's structure and ground state.", "r²SCAN can choose the wrong magnetic order, or give one to a crystal that really has none."], "values": {"band_gap_eV": 1.03, "gap_type": "indirect", "valence_top_at": "Γ", "conduction_bottom_at": "zone-boundary point k = (1, 0, 0)", "least_direct_gap_eV": 1.38, "least_direct_gap_at": "zone-boundary point k = (1, 0, 0)"}, "structure": {"cell": {"a": 11.177, "b": 14.021, "c": 7.877}, "sites": [["Sr", "8a", 0, 0, 0], ["Mn", "16b", 0.0977, 0.0984, 0.5883], ["S", "16b", 0.0503, 0.1249, 0.305], ["S", "16b", 0.111, 0.4172, 0.1168]], "relaxed_in": "r²SCAN", "starting_structure": "a calculated one from the Alexandria database"}, "ground_state": {"method": "r²SCAN", "program": "dft", "energy_above_hull_meV_per_atom": 40, "band_gap_eV": 0.58, "magnetic_order": "antiferromagnetic"}, "run_times": {"this_property": ["HSE06 single point with band energies (14 atoms, 3×3×3 k-mesh, bands at 4 k-points, spin-polarised): 71 s on 16 vCPUs (AMD EPYC).", "PBEsol+U single point, 2 runs (14 atoms, 12 k-points, spin-polarised): 13 to 14 s each on 4 vCPUs (AMD EPYC).", "PBEsol+U search for the lowest filling of the orbitals (14 atoms, 12 k-points, spin-polarised, light settings): 13 s on 4 vCPUs (AMD EPYC).", "HSE06 single point with band energies (14 atoms, 3×3×3 k-mesh, bands at 5 k-points, spin-polarised): 3.8 min on 16 vCPUs (AMD EPYC).", "Together these used 82 vCPU-minutes."]}}